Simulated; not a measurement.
{"formula": "Ag3NbSe2S2", "space_group": "Cmm2", "property": "point defect", "of": {"defect": "Ag on Nb's site"}, "method": {"name": "HSE06 supercell at one k-point, with the atoms held where r²SCAN+rVV10 left them after a search in PBEsol, and corrected for its size, with a higher spin's energy counted from its closed shell's by a second code", "program": "VASP 6.6.1, with our DFT code for the band gap and the permittivities, our DFT code for the energy of a higher spin against its closed shell, and pydefect 0.10.1 for the correction", "known_error": "This sort of defect wasn't checked systematically, but donors' levels deeper than 0.1 eV were 0.3 eV from measured ones on average, and anion vacancies' 0.5 eV. None of those checks against measurement had a state whose energy was counted from its closed shell's by a second code, as one is here."}, "notes": ["Charges from +4 to −4 were calculated, in a supercell of 48 atoms whose images lie 10.7 Å apart. There, at one mean-value k-point, away from Γ, VASP relaxed 35 defect structures with PBEsol, and then, with r²SCAN+rVV10, the best at each charge that the defect held. A relaxation stops, often at its first step in the second functional, once it is predicted to gain under 4 meV more in the first or 8 meV in the second, and that gain is counted. One that runs out of steps may have up to 50 meV left. The size correction (after Kumagai and Oba) uses a static permittivity of 5.5 to 5.7 by axis.", "VASP then ran HSE06 on five of the defect's structures and on the perfect cell, with the atoms held. Those are the states that were stable in r²SCAN or might become so, with any other spin that lay lowest in PBEsol but that neither of the two could hold, and the hybrid hasn't tested any other charge. The valence-band top is the perfect cell's highest level, moved by r²SCAN's step from its k-point to the true top, and the gap of 2.3 eV is HSE06's by our DFT code.", "The remaining notes are on the crystal's structure and ground state.", "r²SCAN+rVV10 puts Cu's and Ag's filled d levels too high, so such a compound's gap is typically 0.6 to 1.1 eV too narrow, and can close."], "caution": "Some of these results are doubtful; see the notes after them.", "values": {"host_band_gap_eV": 2.28, "stable_charges": [1, 0, -1, -2, -3], "further_charges_may_be_stable": true, "transition_levels": [{"charges": "+1/0", "above_valence_band_eV": 0.12, "below_conduction_band_eV": 2.16}, {"charges": "0/-1", "above_valence_band_eV": null, "below_conduction_band_eV": null}, {"charges": "-1/-2", "above_valence_band_eV": 2.12, "below_conduction_band_eV": 0.16}, {"charges": "-2/-3", "above_valence_band_eV": 2.14, "below_conduction_band_eV": 0.15}]}, "structure": {"cell": {"a": 8.347, "b": 8.773, "c": 6.051}, "sites": [["Ag", "2a", 0, 0, 0], ["Ag", "4c", 0.25, 0.25, 0.4981], ["Nb", "2a", 0, 0, 0.4995], ["Se", "4d", 0.2452, 0, 0.7348], ["S", "4e", 0, 0.2163, 0.2748]], "relaxed_in": "r²SCAN+rVV10", "starting_structure": "a calculated one from the Open Quantum Materials Database"}, "ground_state": {"method": "r²SCAN+rVV10", "program": "our DFT code", "energy_above_hull_meV_per_atom": 60, "magnetic_order": "none"}, "notes_on_the_results": {"notes": ["As the Fermi level rises through the gap, the defect's charge goes from +1 to 0, then −1, then −2, then −3. (+1/0) lies 0.12 eV above the valence-band top and 2.16 eV below the conduction-band bottom. (−1/−2) lies 2.12 eV above the valence-band top and 0.16 eV below the conduction-band bottom. (−2/−3) lies 2.14 eV above the valence-band top and 0.15 eV below the conduction-band bottom.", "At a charge of −3, with one unpaired electron and 74% of the atoms' spin on two Se, one S and one Ag, it has 2 Se at 2.64 Å, 1 S at 2.63 Å and 6 Ag at 2.67 to 2.87 Å, where Nb had 2 S at 2.33 Å, 2 Se at 2.49 Å and 3 Ag at 3.03 Å (of which 1 S is now 4.03 Å away), and lies 0.7 Å off the site, and one S atom has moved 1.0 Å away from the defect's site. At a charge of −2, with two unpaired electrons and 78% of the atoms' spin on two S, two Se and one Ag, it has 2 S at 2.63 Å, 2 Se at 2.72 Å and 6 Ag at 2.78 to 3.05 Å, where Nb had 2 S at 2.33 Å, 2 Se at 2.49 Å and 5 Ag at 3.03 Å. At a charge of −1, with one unpaired electron and 60% of the atoms' spin on two S and two Se, it has 2 S at 2.55 to 2.96 Å, 3 Ag at 2.72 to 2.90 Å and 2 Se at 2.77 Å, where Nb had 2 S at 2.33 Å, 2 Se at 2.49 Å and 2 Ag at 3.03 Å (of which 1 S is now 3.80 Å away), and lies 2.5 Å off the site, and one Ag atom has moved 1.7 Å off its site, and two S have formed a bond of 2.08 Å. At a charge of 0, with two unpaired electrons and 53% of the atoms' spin on two Se and one S, it has 2 S at 2.59 to 2.94 Å, 2 Se at 2.70 Å and 3 Ag at 2.83 to 2.87 Å, where Nb had 2 S at 2.33 Å, 2 Se at 2.49 Å and 3 Ag at 3.03 Å (of which 1 S is now 3.82 Å away), and lies 2.5 Å off the site, and one Ag atom has moved 1.7 Å off its site, and two S have formed a bond of 2.08 Å. At a charge of +1, with one unpaired electron and 53% of the atoms' spin on two Se, it has 2 S at 2.56 to 2.88 Å, 2 Se at 2.67 Å and 3 Ag at 2.84 to 2.86 Å, where Nb had 2 S at 2.33 Å, 2 Se at 2.49 Å and 3 Ag at 3.03 Å (of which 1 S is now 3.76 Å away), and lies 2.4 Å off the site, and one Ag atom has moved 1.8 Å off its site, and two S have formed a bond of 2.05 Å.", "Where a closed shell's last filled and first empty orbitals lay close in energy and were at least partly localised, our DFT code relaxed it in r²SCAN+rVV10 both without spin and as a triplet. For the charge of 0, where they lay 0.14 eV apart, the triplet was then relaxed in VASP too, and there it lies 0.01 eV higher than the closed shell. So the spin at 0 is unsure in r²SCAN+rVV10. Our DFT code then ran HSE06 on both spins, each held at its own structure in r²SCAN+rVV10. The higher spin's energy is VASP's for the closed shell plus our DFT code's difference, and its atoms' spins are our DFT code's, by Hirshfeld's partition. In HSE06 the triplet at 0 is 0.05 eV lower than the closed shell, and takes its place. That is too near for HSE06 to settle the spin. No state with opposed spins and no net moment was sought.", "Where Ag has a partly filled d or f shell, its levels are less sure, since its structures and spins come from semilocal functionals, and a hybrid too can misplace such a shell. That near the conduction-band bottom, and at so high a charge, (−1/−2) and (−2/−3) may not lie in the gap at all, given the error of the correction for the cell's size.", "Each charge's spin was chosen at a k-point that splits degenerate levels, and in PBEsol unless another came close there or a triplet was run as above, so a higher one may be the true one. At a charge of −1, 0 and +1 it has moved so far that it is really an interstitial beside a vacancy. Only the nearest neighbours are listed, so longer bonds may be left out.", "The closed shell at a charge of −4 didn't come out stable, but may be, since in r²SCAN the size correction and the valence-band top's move to HSE06's come to over two thirds of its level's height.", "In r²SCAN another spin lay about as low at a charge of +1. The hybrid may not have been run with that spin, so such a charge may be more stable than it seems here.", "The charge −2 is stable by only 0.01 eV, which is within this method's error, so it may not be stable at all.", "With two or more holes, this defect may have a lower structure than the search found, since the atoms around it can then bond or move in more ways than were tried. So the values that this is likeliest to change aren't given, and the others are for the structures that were found."]}, "run_times": {"this_property": ["Our DFT code, r²SCAN single point, 2 runs (8 atoms): 8 s (48 k-points) and 15 s (180 k-points) on 4 vCPUs (AMD EPYC).", "Our DFT code, r²SCAN single point with band energies, 3 runs (8 atoms, 48 k-points): from 15 s (bands at 7 k-points) to 20 s (bands at 70 k-points) on 4 vCPUs (AMD EPYC), summing to 52 s.", "Our DFT code, HSE06 single point with band energies (8 atoms, 54 k-points, bands at 4 k-points): 70 s on 16 vCPUs (AMD EPYC).", "Our DFT code, r²SCAN single point with band energies (8 atoms, 108 k-points, bands at 4 k-points): 11 s on 4 vCPUs (AMD EPYC).", "Our DFT code, r²SCAN DFPT Γ-point phonons, permittivity and Born charges with their ground state (8 atoms, 105 k-points, further k-points of its own for the field's response): 35 s on 16 vCPUs (AMD EPYC).", "pydefect, finite-size charge corrections, 46 runs: 2 to 3 s each on 4 vCPUs, summing to 97 s.", "Our DFT code, r²SCAN+rVV10 relaxation of a supercell's atoms, to compare its spins, 4 runs (48 atoms, 1 k-point): from 1.9 min (4 steps) to 5.1 min (spin-polarised, 3 steps) on 4 vCPUs (Intel Xeon), summing to 15 min.", "Our DFT code, HSE06 single point of a supercell, to compare its spins, 2 runs (48 atoms, 1 k-point): 3.6 min and 6.5 min (spin-polarised) on 4 vCPUs (Intel Xeon).", "Its runs, timed or not, include those on the perfect crystal, and the semilocal search for the defect's structures."]}}